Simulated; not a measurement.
{"formula": "CoCrO4H2", "space_group": "P-3m1", "property": "Bader charges", "method": {"name": "r²SCAN+U (U = 2.3 eV on Co and 1 eV on Cr), with Bader's analysis of the density", "program": "our DFT code", "known_error": "In our tests on over 100 crystals, our DFT code's and VASP's mean charges of an element differed by 0.01 e in the median, and by about 0.3 e at most, in perchlorates, where our DFT code's match a calculation with all the electrons."}, "notes": ["Sites are numbered by element in the order of the structure's list, and are given only where an element's atoms differ by 0.05 e or more.", "A Bader charge is not an oxidation state: in a salt it's usually smaller, and in an alloy it also counts how the atoms share the space.", "Our own script averages the atoms' charges, and gives any maximum of the density on a bond between two like atoms of a non-metal or metalloid to those atoms.", "The remaining notes are on the crystal's structure and ground state.", "In our tests on oxides, the gap in r²SCAN with a U missed measured ones by 0.5 eV on average, and was about as often too wide as too narrow.", "r²SCAN+U can choose the wrong magnetic order, or give one to a crystal that really has none."], "caution": "The crystal's structure or ground state is in some doubt; see the notes after the results.", "values": {"mean_charges_e": {"Co": 1.53, "Cr": 1.86, "O": -1.17, "H": 0.65}, "charges_of_unlike_sites_e": {"O1": -1.09, "O2": -1.26}, "mean_basin_volumes_Å3": {"Co": 7.6, "Cr": 7.5, "O": 11.7, "H": 1.2}}, "structure": {"cell": {"a": 2.911, "c": 8.741}, "sites": [["Co", "1a", 0, 0, 0], ["Cr", "1b", 0, 0, 0.5], ["O", "2d", "1/3", "2/3", 0.1071], ["O", "2d", "1/3", "2/3", 0.3815], ["H", "2d", "1/3", "2/3", 0.2431]], "relaxed_in": "r²SCAN+U (U = 2.3 eV on Co and 1 eV on Cr)", "starting_structure": "a calculated one from the Open Quantum Materials Database"}, "ground_state": {"method": "r²SCAN+U", "program": "our DFT code", "energy_above_hull_meV_per_atom": 24, "magnetic_order": "antiferromagnetic"}, "notes_on_the_results": {"notes": ["The remaining notes are on the crystal's structure and ground state.", "A non-collinear magnetic order, of which none was calculated, is likely to be lower.", "In its magnetic order, a distortion strains the crystal by up to 0.2% and shifts atoms by up to 0.02 Å, which is averaged out in the structure that is given."]}, "run_times": {"this_property": ["Our DFT code, r²SCAN+U single point with Bader charges (32 atoms, 240 k-points, spin-polarised): 1.9 min on 16 vCPUs (Intel Xeon)."]}}